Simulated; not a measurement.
{"formula": "Li3Ba2TaN4", "space_group": "C2/c", "property": "dielectric response", "method": {"name": "r²SCAN perturbation theory, at 0 K", "program": "dft", "known_error": "In our tests against measurements, in r²SCAN, electronic permittivities over 5, in transition metals' compounds, were typically 16% too high (12 crystals), and static ones under 20 in those compounds were 13% off (10, mostly measured at room temperature)."}, "notes": ["The indices and the reflectance, at normal incidence, hold well below the gap and above the vibrations, and the polarisability is by Clausius and Mossotti's relation. A single permittivity is a mean over directions, and the single index and the reflectance follow from the mean electronic permittivity. The principal indices are listed lowest first, and the birefringence is their spread.", "Tensors have x along a and y in the plane of a and b, and a Born tensor is that of the atom at its site's listed position, with a row for each direction of the field. An element's sites are numbered in the structure's order.", "The listed frequencies are harmonic, at Γ and transverse, with each degenerate set given once. Stability away from Γ wasn't calculated.", "The values leave out spin–orbit coupling.", "The remaining notes are on the crystal's structure and ground state.", "The gap in r²SCAN is typically 20 to 30% too narrow, by our tests."], "structure": {"cell": {"a": 11.253, "b": 5.655, "c": 11.063, "beta": 118.79}, "sites": [["Li", "4e", 0, 0.1142, 0.25], ["Li", "8f", 0.1788, 0.2103, 0.5451], ["Ba", "8f", 0.1514, 0.2794, 0.1107], ["Ta", "4e", 0, 0.6345, 0.25], ["N", "8f", 0.078, 0.1631, 0.6629], ["N", "8f", 0.1373, 0.4276, 0.387]], "relaxed_in": "r²SCAN", "starting_structure": "a calculated one from the Materials Project"}, "values": {"static_permittivity": 17.3, "electronic_permittivity": 5.35, "ionic_permittivity": 12.0, "refractive_index": 2.31, "principal_refractive_indices": [2.297, 2.305, 2.337], "birefringence": 0.04, "reflectance_below_the_gap": 0.157, "electronic_polarisability_Å3_per_formula_unit": 21.8, "static_permittivity_tensor": [[17.0, 0, 2.4], [0, 18.5, 0], [2.4, 0, 16.5]], "electronic_permittivity_tensor": [[5.3, 0, -0.02], [0, 5.46, 0], [-0.02, 0, 5.29]], "born_charges_e": [{"site": "Li1", "mean": 0.85, "tensor": [[0.61, 0, -0.1], [0, 1.42, 0], [-0.13, 0, 0.52]]}, {"site": "Li2", "mean": 1.12, "tensor": [[1.1, -0.07, 0.04], [-0.09, 1.12, -0.18], [0.06, -0.16, 1.14]]}, {"site": "Ba", "mean": 2.56, "tensor": [[2.54, -0.02, 0.15], [-0.03, 2.47, -0.11], [0.11, -0.24, 2.69]]}, {"site": "Ta", "mean": 2.53, "tensor": [[2.57, 0, -0.23], [0, 2.67, 0], [-0.28, 0, 2.36]]}, {"site": "N1", "mean": -2.73, "tensor": [[-2.83, 1.09, 0.42], [0.98, -2.98, -0.53], [0.44, -0.72, -2.38]]}, {"site": "N2", "mean": -2.65, "tensor": [[-2.39, 0.42, -0.45], [0.55, -2.65, 0.84], [-0.4, 0.55, -2.89]]}], "infrared_active_frequencies_cm-1": [52, 85, 87, 93, 118, 120, 122, 165, 220, 241, 251, 276, 306, 315, 340, 390, 402, 407, 438, 440, 461, 495, 499, 647, 657, 686, 834], "permittivity_that_each_adds": [1.27, 0.06, 0.44, 2.01, 0.41, 1.62, 2.17, 0.05, 0.01, 0.01, 0.72, 0.04, 0.67, 0.06, 0.43, 0.05, 0.1, 0.05, 0.44, 0.0, 0.04, 0.01, 0.01, 0.41, 0.48, 0.36, 0.01], "other_optical_frequencies_cm-1": [55, 60, 74, 81, 92, 98, 107, 109, 132, 159, 167, 206, 250, 264, 279, 315, 348, 353, 362, 371, 412, 438, 493, 493, 534, 535, 664, 667, 765, 835], "highest_polar_longitudinal_frequency_cm-1": 839}, "ground_state": {"method": "r²SCAN", "program": "dft", "energy_above_hull_meV_per_atom": 0, "magnetic_order": "none"}, "notes_on_the_results": {"notes": ["Of the 12.0 that the ions add to the mean permittivity, 2.17 comes from the vibration at 122 cm⁻¹ (kinetic energy 46% Ba, 32% Ta and 18% N), 2.01 from that at 93 cm⁻¹ (60% Ba and 31% Ta) and 1.62 from that at 120 cm⁻¹ (42% Ba, 27% Ta, 20% N and 12% Li). The lowest vibration that adds 0.1 or more is at 52 cm⁻¹ (47% N, 28% Ba and 22% Li), and adds 1.27. The polar vibrations' mean frequency, weighted by what each adds and taken over inverse squares, is 105 cm⁻¹.", "The lowest optical vibration's kinetic energy is 47% N, 28% Ba and 22% Li, and the highest one's 100% N.", "The structure's symmetry forbids piezoelectricity."]}, "run_times": {"this_property": ["r²SCAN DFPT Γ-point phonons, permittivity and Born charges with their ground state (20 atoms, 64 k-points, further k-points of its own for the field's response): 36 s on 16 vCPUs (AMD EPYC)."]}}